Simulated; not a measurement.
{"formula": "La3WO7", "space_group": "P2_1/m", "property": "refractive index and optical absorption", "method": {"name": "r²SCAN+U by independent particles, moved to HSE06's gap, without excitons, local fields, phonons or spin–orbit coupling", "program": "dft", "known_error": "We have no test on magnets, and in our tests on 54 other crystals with direct gaps over 1.2 eV, it missed the refractive index measured below the gap by 3% on average."}, "notes": ["Those differ slightly, which adds to the error of any difference between the runs, and can by itself fail a check.", "In a magnet one shift for all transitions is crude, and those within an ion's own shell, which colour many such crystals, are missing. If p, d or f levels of W form a band edge, spin–orbit coupling mixes them, which can brighten a weak or forbidden transition, though not one that parity forbids, and can shrink the spread between polarisations. r²SCAN+U misplaces the f levels of La, so the transitions from or to them are unreliable.", "Spin–orbit coupling, which is left out, may change the gap and this spectrum.", "The onsets share the error of HSE06's gap. In our one test on a magnet of a 4d or 5d metal HSE06's gap was about 2 eV wider than the measured one, and in 44 magnetic insulators of 3d metals it missed by 0.7 eV on average.", "Coordinates of k are in the reciprocal axes of the conventional cell.", "The remaining notes are on the crystal's structure and ground state.", "The gap in r²SCAN+U may be too narrow, but a U on Mo or W can also open a gap in a crystal that is really a metal.", "The magnetic orders were compared without spin–orbit coupling, which is strong on W, and can change which is lowest.", "r²SCAN+U can choose the wrong magnetic order, or give one to a crystal that really has none.", "A U can give moments to a compound with one d electron that really has none, as it does the metal SrVO₃, and VO₂, whose ions really pair.", "With a U, an order of the d orbitals can distort a crystal far more than it really does."], "caution": "Some of these results are doubtful; see the notes after them.", "structure": {"cell": {"a": 6.674, "b": 7.773, "c": 6.779, "beta": 111.59}, "sites": [["La", "2a", 0, 0, 0], ["La", "2e", 0.0828, 0.25, 0.5278], ["La", "2e", 0.5269, 0.25, 0.0772], ["W", "2d", 0.5, 0, 0.5], ["O", "2e", 0.1501, 0.25, 0.8885], ["O", "2e", 0.4281, 0.25, 0.4345], ["O", "2e", 0.9023, 0.25, 0.1631], ["O", "4f", 0.2007, 0.538, 0.4503], ["O", "4f", 0.4269, 0.5329, 0.1839]], "relaxed_in": "r²SCAN+U (U = 3 eV on W)", "starting_structure": "a calculated one from the Alexandria database"}, "values": {"refractive_index_at_long_wavelengths": 2.2, "electronic_permittivity": 4.84, "refractive_index_at_589_nm": 2.3, "refractive_index_at_589_nm_by_polarisation": {"nearly perpendicular to the ab plane": 2.21, "at 9° from a": 2.29, "along b": 2.39}, "birefringence_at_long_wavelengths": 0.055, "birefringence_at_589_nm": 0.185, "abbe_number": null, "onset_of_direct_absorption_at_1_per_μm_eV": 2.26, "onset_above_band_gap_eV": 0.93, "onset_of_direct_absorption_at_10_per_μm_eV": 2.8, "direct_absorption_at_589_nm_per_μm": 0.063, "efficiency_of_an_ideal_solar_cell_0.5_μm_thick_by_direct_absorption_percent": 10.6}, "ground_state": {"method": "r²SCAN+U", "program": "dft", "energy_above_hull_meV_per_atom": 10, "magnetic_order": "antiferromagnetic"}, "notes_on_the_results": {"notes": ["Every transition is moved down by 0.06 eV, which makes the least direct gap 1.55 eV, as in HSE06. The band gap in HSE06 is 1.32 eV, and without phonons nothing is absorbed between the two.", "The transition across r²SCAN+U's least direct gap, at the zone-boundary point k = (0, 0, 0.5), is forbidden or nearly so: its Kane energy 2|p|²/m is under 0.01 eV. The first transition at that point whose mean Kane energy is 1 eV or more lies 2.76 eV higher.", "Direct absorption that is under 1 per μm, but can still matter in a thick piece, begins at the least direct gap of 1.55 eV.", "Some polarisation reaches 1 per μm at 1.93 eV, and at 3.71 eV all of them do, a spread of 1.78 eV. The first polarisation lies along c and the last at 20° from a, 48° apart. In between, the strongest absorption falls back to 0.10 per μm, at 2.11 eV.", "Up to 9 eV, the mean ε₂, smoothed, has peaks of 1.1 at 2.8 eV and 5.0 at 6.1 eV.", "Light of 589 nm lies above the direct gap, so the index there is the real part of a complex one, which we haven't tested and which can change fast with the wavelength. The mean index rises by 0.0608 from 656 to 486 nm, for an Abbe number of 21.4, which doesn't count, since the crystal absorbs at or near those wavelengths.", "Sunlight (AM1.5G) offers 35.4 mA/cm² above the band gap of 1.32 eV, of which a film 500 nm thick on a mirror, with no reflection at its front, absorbs 11.5 by direct transitions. With only the radiative loss of a perfect absorber with that gap, a film's efficiency would be 10.6%.", "HSE06 can hold up moments and open a false gap in a compound of a 4d or 5d metal that is really a metal, as many ruthenates and molybdates are.", "The remaining notes are on the crystal's structure and ground state.", "The crystal's relaxation began in space group Cmcm with 22 atoms in the primitive cell, and didn't keep that symmetry.", "The lowest calculated mixture of competing phases rests on the fitted energy of W, with which that metal's compounds are usually off by 0.1 eV for each of its atoms, and seldom by over 0.3. Alloys and other metal-rich compounds of W are left out in r²SCAN+U, and one of them might lower the mixture."]}, "run_times": {"this_property": ["HSE06 single point with band energies (22 atoms, 3×3×3 k-mesh, bands at 6 k-points, spin-polarised): 67 s on 16 vCPUs (AMD EPYC).", "PBEsol+U single point, 2 runs (22 atoms, 8 k-points, spin-polarised): 13 s each on 4 vCPUs (AMD EPYC).", "PBEsol+U search for the lowest filling of the orbitals (22 atoms, 8 k-points, spin-polarised, light settings): 89 s on 4 vCPUs (AMD EPYC).", "HSE06 single point with band energies (22 atoms, 3×3×3 k-mesh, bands at 7 k-points, spin-polarised): 8.6 min on 16 vCPUs (AMD EPYC).", "r²SCAN+U single point with independent-particle optics, 2 runs (22 atoms, 120 k-points, spin-polarised): 78 s (1 k-point for the optics, 115 empty bands) and 53 min (151 empty bands) on 16 vCPUs (AMD EPYC).", "Together these used 17 vCPU-hours."]}}